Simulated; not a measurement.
{"guest": "Cu", "face": "Rh(110)", "about": "Cu in place of Rh, from the face inwards. That bears on whether it gathers at the face of a growing film of Rh, or is buried in it.", "method": "Plane-wave PAW DFT in VASP 6.6.1, with its usual datasets at 450 eV. rev-vdW-DF2 made the structures, from the proposals of the learned potential PET-MAD. RPBE, BEEF-vdW and r²SCAN+rVV10 are single points on those, with all lengths scaled to each one's own lattice. The face is an ideal one, in a small cell with no other defect, and energies are electronic unless they say otherwise. The slab is Rh48, 9.3 Å thick with its lowest 12 atoms held, in a cell of 0.61 nm² by 22.9 Å. Its k-mesh is 3×3 for structures and 4×4 shifted for energies, which are extrapolated from a Gaussian smearing of 0.2 eV, and have a dipole correction. The slab's runs have no spin, and each state was tested for a magnet from one start in rev-vdW-DF2. Against rev-vdW-DF2's, lengths are +1.2% in RPBE, +1.2% in BEEF-vdW, -0.3% in r²SCAN+rVV10. The guest is counted from solid Cu, and the atom that it replaces from solid Rh.", "search": "One Rh atom was replaced in each of 4 of its planes. At each site, PET-MAD relaxed 32 starts up to 1.5 Å off the site, and DFT the lowest one or two that stayed within 2.4 Å of it and left the other atoms on theirs. Any structure in which whole planes of the film had slid was set aside, even if lower, since these values are for the unfaulted film. The guest may be lower between the atoms, on top of the face, or where a neighbour has filled the site, none of which is sought here, and nor is any barrier.", "known_errors": ["Our check against measurements, mostly quoted ones, had only lone atoms in pure metals, with no halogen and only two on a lattice site. It added the interstitials' zero-point energies. For the deepest H's energy against the enthalpy of solution in the bulk, in 14 cases (H), rev-vdW-DF2 was off by a mean 0.11 eV (24% of their mean size), and by 21% in the changes between them, which met our mark. The first figure is 42% in RPBE, 52% in BEEF-vdW and 23% in r²SCAN+rVV10. For the face's state against the deepest, beside the enthalpy of segregation, in 15 cases (C, S, Si and H), rev-vdW-DF2 was off by a mean 0.29 eV (23% of their mean size), and by 56% in the changes between them, which missed our mark. The first figure is 25% in RPBE, 25% in BEEF-vdW and 30% in r²SCAN+rVV10. Those on a lattice site were off by 0.70 eV (50%) and 0.75 eV (79%), against measurements that we had marked beforehand as weak.", "In random samples, the differences between a case's states and tops moved by a mean 0.01 eV (1% of their mean size) and at most 0.10 eV, in 174 cases, with two more k-points each way in rev-vdW-DF2. Lone atoms' formation energies then moved by a mean 0.01 eV (1% of their mean size) and at most 0.14 eV, in 171 cases. The Bader charges' grid wasn't tested.", "Our DFT code, a second code with its own datasets, differed on the energies between states and tops by a mean 0.02 eV (1% of their mean size) and at most 0.14 eV, in 122 cases, and in r²SCAN+rVV10 by a mean 0.02 eV (1% of their mean size) and at most 0.15 eV, in 122 cases. It didn't repeat the formation energies.", "On lattice sites, a larger slab moved those differences in rev-vdW-DF2 by a mean 0.11 eV (13% of their mean size) and at most 0.53 eV, in 18 cases, and the formation energies by a mean 0.09 eV (5% of their mean size) and at most 0.59 eV, in 20 cases.", "Between the atoms, a larger slab moved those differences in rev-vdW-DF2 by a mean 0.08 eV (4% of their mean size) and at most 0.37 eV, in 9 cases, and the formation energies by a mean 0.05 eV (4% of their mean size) and at most 0.20 eV, in 9 cases.", "With three times the starts, on the same potential, 1 of 119 states and 1 of 15 tops were new or over 0.05 eV lower."], "sites": [{"site_under_the_outermost_atoms_Å": 0.0, "the_guest_lies": "in the site", "formation_energy_eV": {"rev-vdW-DF2": -0.31, "RPBE": -0.25, "BEEF-vdW": -0.29, "r²SCAN+rVV10": -0.28, "range": "0.06 eV, 21% of their mean size", "signs": "agree"}, "energy_over_that_at_5.2_Å_eV": {"rev-vdW-DF2": -0.61, "RPBE": -0.51, "BEEF-vdW": -0.53, "r²SCAN+rVV10": -0.54, "range": "0.10 eV, 18% of their mean size", "signs": "agree"}, "in_rev-vdW-DF2": {"move_off_the_site_Å": 0.0, "height_over_the_clean_face's_outermost_atoms_Å": 0.0, "nearest_neighbours_Å": {"Rh": [2.61, 2.62, 2.62, 2.62, 2.62, 2.71, 2.71]}, "bader_charge_e": 0.15, "largest_move_of_a_film_atom_Å": 0.02, "it_and_its_neighbours_Å": "Cu 0.00 0.00 0.00; Rh 0.00 0.00 -2.61; Rh -2.23 0.63 -1.22; Rh 2.23 -0.63 -1.22; Rh -1.35 -1.89 -1.21; Rh 1.35 1.89 -1.21; Rh -0.90 2.55 -0.01; Rh 0.90 -2.55 -0.01"}}, {"site_under_the_outermost_atoms_Å": 1.2, "the_guest_lies": "in the site", "formation_energy_eV": {"rev-vdW-DF2": 0.21, "RPBE": 0.18, "BEEF-vdW": 0.15, "r²SCAN+rVV10": 0.17, "range": "0.06 eV, 34% of their mean size", "signs": "agree"}, "energy_over_that_at_5.2_Å_eV": {"rev-vdW-DF2": -0.1, "RPBE": -0.07, "BEEF-vdW": -0.09, "r²SCAN+rVV10": -0.09, "range": "0.03 eV, of values near zero", "signs": "agree"}, "in_rev-vdW-DF2": {"move_off_the_site_Å": 0.04, "height_over_the_clean_face's_outermost_atoms_Å": -1.24, "nearest_neighbours_Å": {"Rh": [2.61, 2.61, 2.61, 2.61, 2.69, 2.69, 2.7, 2.7, 2.7, 2.7, 2.71]}, "bader_charge_e": 0.21, "largest_move_of_a_film_atom_Å": 0.03, "it_and_its_neighbours_Å": "Cu 0.00 0.00 -1.24; Rh -1.34 -1.88 -0.01; Rh 1.34 1.88 -0.01; Rh 2.22 -0.62 -0.01; Rh -2.22 0.62 -0.01; Rh 1.35 1.90 -2.59; Rh -1.35 -1.90 -2.59; Rh -0.90 2.54 -1.20; Rh 0.90 -2.54 -1.20; Rh -2.24 0.63 -2.59; Rh 2.24 -0.63 -2.59; Rh 0.00 0.00 -3.95"}}, {"site_under_the_outermost_atoms_Å": 4.0, "the_guest_lies": "in the site", "formation_energy_eV": {"rev-vdW-DF2": 0.3, "RPBE": 0.25, "BEEF-vdW": 0.24, "r²SCAN+rVV10": 0.26, "range": "0.06 eV, 23% of their mean size", "signs": "agree"}, "energy_over_that_at_5.2_Å_eV": {"rev-vdW-DF2": -0.01, "RPBE": 0.0, "BEEF-vdW": 0.0, "r²SCAN+rVV10": 0.0, "range": "0.01 eV, of values near zero", "signs": "too near zero to tell"}, "in_rev-vdW-DF2": {"move_off_the_site_Å": 0.02, "height_over_the_clean_face's_outermost_atoms_Å": -3.93, "nearest_neighbours_Å": {"Rh": [2.66, 2.66, 2.66, 2.66, 2.69, 2.69, 2.69, 2.69, 2.69, 2.69, 2.71, 2.71]}, "bader_charge_e": 0.22, "largest_move_of_a_film_atom_Å": 0.02, "it_and_its_neighbours_Å": "Cu 0.00 0.00 -3.93; Rh -2.23 0.63 -5.23; Rh -1.34 -1.89 -5.23; Rh 1.34 1.89 -5.23; Rh 2.23 -0.63 -5.23; Rh -1.34 -1.90 -2.60; Rh 1.34 1.90 -2.60; Rh 2.24 -0.63 -2.60; Rh -2.25 0.63 -2.60; Rh -0.90 2.54 -3.95; Rh 0.90 -2.54 -3.95; Rh 0.00 0.00 -1.23; Rh 0.00 0.00 -6.65"}}, {"site_under_the_outermost_atoms_Å": 5.2, "the_guest_lies": "in the site", "formation_energy_eV": {"rev-vdW-DF2": 0.3, "RPBE": 0.25, "BEEF-vdW": 0.24, "r²SCAN+rVV10": 0.26, "range": "0.06 eV, 23% of their mean size", "signs": "agree"}, "in_rev-vdW-DF2": {"move_off_the_site_Å": 0.03, "height_over_the_clean_face's_outermost_atoms_Å": -5.26, "nearest_neighbours_Å": {"Rh": [2.65, 2.65, 2.66, 2.66, 2.66, 2.67, 2.69, 2.69, 2.7, 2.7, 2.7, 2.7]}, "bader_charge_e": 0.22, "largest_move_of_a_film_atom_Å": 0.03, "it_and_its_neighbours_Å": "Cu 0.00 0.00 -5.26; Rh 1.34 1.89 -3.96; Rh -1.34 -1.89 -3.96; Rh 2.23 -0.63 -3.96; Rh -2.23 0.63 -3.96; Rh 0.00 0.00 -7.92; Rh 0.00 0.00 -2.59; Rh -0.90 2.54 -5.24; Rh 0.90 -2.54 -5.24; Rh 1.34 1.90 -6.63; Rh -1.34 -1.90 -6.63; Rh 2.24 -0.63 -6.63; Rh -2.24 0.63 -6.63"}}], "run_times": ["rev-vdW-DF2 single points on a crystal at several volumes in VASP, 2 runs (1 atoms): 361 to 406 s each on 16 vCPUs (AMD EPYC).", "RPBE single points on a crystal at several volumes in VASP, 2 runs (1 atoms): 24 to 28 s each on 16 vCPUs (AMD EPYC, Intel Xeon).", "BEEF-vdW single points on a crystal at several volumes in VASP, 2 runs (1 atoms): 242 to 333 s each on 16 vCPUs (AMD EPYC, Intel Xeon).", "r²SCAN+rVV10 single points on a crystal at several volumes in VASP, 2 runs (1 atoms): 81 to 82 s each on 16 vCPUs (AMD EPYC).", "a search with the learned potential PET-MAD, 5 runs (48 atoms): 40 to 74 s each on 16 vCPUs (AMD EPYC).", "rev-vdW-DF2 relaxation of a slab in VASP, with the learned potential PET-MAD choosing the steps, 6 runs (48 atoms): 753 to 1,099 s each on 16 vCPUs (AMD EPYC).", "rev-vdW-DF2 single point on a slab in VASP, with Bader's charges by critic2, 5 runs (48 atoms): 587 to 819 s each on 16 vCPUs (AMD EPYC, Intel Xeon).", "RPBE, BEEF-vdW and r²SCAN+rVV10 single points on a slab in VASP, 5 runs (48 atoms): 1,880 to 3,908 s each on 16 vCPUs (AMD EPYC, Intel Xeon).", "rev-vdW-DF2 test for spin in VASP, 5 runs (48 atoms): 3,046 to 12,206 s each on 16 vCPUs (AMD EPYC, Intel Xeon)."]}